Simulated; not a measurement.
{"formula": "Cs", "space_group": "Fm-3m", "property": "sound speeds, the Debye temperature, and rough estimates of the thermal conductivity", "method": {"name": "Christoffel's equation for sound, starting from the crystal as relaxed in r²SCAN", "program": "VASP 6.6.1", "in_general": "The elastic constants, from strained cells in the ground state's own method, give the speeds and the Debye temperature. Cahill's model gives the conductivity of a glass, and Slack's formula a rough one for the crystal, with no scattering calculated and the anharmonicity guessed from Poisson's ratio. In our test on 51 measured crystals, with r²SCAN's elastic constants, Slack's was typically off by a factor of 2.6, either way. The ground state's own program gives the stresses. Our own scripts fit the elastic constants to them, and apply the published formulas."}, "caution": "Some of these results are doubtful; see the notes after them.", "values": {"longitudinal_sound_speed_of_a_polycrystal_in_km/s": null, "shear_sound_speed_of_a_polycrystal_in_km/s": null, "Debye_mean_of_the_sound_speeds_in_km/s": null, "highest_sound_speed_in_any_direction_in_km/s": null, "lowest_sound_speed_in_any_direction_in_km/s": null, "acoustic_impedance_of_a_polycrystal_in_MRayl": null, "Debye_temperature_from_the_elastic_constants_in_K": null, "least_lattice_thermal_conductivity_at_300_K_by_Cahill's_model_in_W/(m_K)": null, "lattice_thermal_conductivity_at_300_K_by_Slack's_formula_in_W/(m_K)": null}, "structure": {"cell": {"a": 7.917}, "sites": [["Cs", "4a", 0, 0, 0]], "relaxed_in": "r²SCAN", "starting_structure": "a calculated one from the Materials Project"}, "notes_on_the_results": {"notes": ["Sound, from the elastic constants by VASP's r²SCAN: there are no speeds to give.", "Elastic constants in GPa (atoms relaxed under strains of about 2%): C₁₁ = 1.9, C₁₂ = 1.8, C₄₄ = 1.2.", "Hill's mean would give a bulk modulus of 1.8 GPa and a shear modulus of 0.5 GPa. Those may be far off, and don't count as results, since a strain in the proportions ε₁ = ε₂ = −0.5, ε₃ = 1 costs too little to tell whether the crystal is mechanically stable."]}, "run_times": {"this_calculation": ["The learned potential PET-OMat, finite-difference Hessian to precondition DFT's relaxation, 2 runs (1 atom): 1 s each on 4 vCPUs (AMD EPYC).", "VASP, r²SCAN relaxation in a fixed cell for the elastic constants, 2 runs (1 atom, 15×15×15 k-mesh, 1 step): 90 s to 2.4 min each on 16 vCPUs.", "Together these used 62 vCPU-minutes."]}}